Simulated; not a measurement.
{"formula": "InGaSb2", "space_group": "I-42d", "property": "surface energy and band edges", "of": {"face": "(0 0 1)", "termination": "half a plane of Sb, with InGa at 1.57 Å beneath it as cut"}, "method": {"name": "r²SCAN+rVV10 on a slab, with HSE06 for the band edges that are marked so", "program": "dft", "known_error": "In our tests on ten faces, ionisation energies were on average 0.4 eV off in HSE06 and 0.8 in r²SCAN, and up to 1.1 and 1.7 too low (MgO), and seven faces' affinities 0.3 and 0.4 eV off on average, and up to 0.9 and 1.2; the surface energy is untested."}, "notes": ["The cut leaves half of one plane on each side, and a face that ends in a whole plane can have very different values.", "The cut breaks 5.0 Ga–Sb (2.65 Å) and 5.0 In–Sb (2.82 Å) bonds per nm², for the two new faces together.", "The slab is bare and stoichiometric. A learned potential (PET-OMat) chose its cut and starting positions, from which r²SCAN+rVV10 relaxed it, with its middle held. A reconstruction may have been missed.", "The remaining notes are on the crystal's structure and ground state.", "The ground state's two gaps alone don't show whether spin–orbit coupling has inverted the bands.", "With spin–orbit coupling a gap in r²SCAN+rVV10 is usually too narrow, unless the bands are inverted, so it needn't be nearer the real one than the gap without."], "caution": "Some of these results are doubtful; see the notes after them.", "structure": {"cell": {"a": 6.322, "c": 12.56}, "sites": [["In", "4a", 0, 0, 0], ["Ga", "4b", 0, 0, 0.5], ["Sb", "8d", 0.2729, 0.25, 0.125]], "relaxed_in": "r²SCAN+rVV10", "starting_structure": "a calculated one from the Alexandria database", "slab": {"atoms": 48, "thickness_A": 18.8, "surface_cell": {"a": 6.32, "b": 12.64, "gamma": 90.0}}}, "values": {"surface_energy_J_per_m2": 0.81, "ionisation_energy_eV": 4.68, "electron_affinity_eV": 4.4, "ionisation_energy_hse06_eV": 4.79, "electron_affinity_hse06_eV": 4.21, "gap_at_face_eV": 0.28, "tensile_surface_stress_averaged_over_directions_N_per_m": 0.7, "outer_atoms_move_out_from_slab_middle_A": {"Sb": 0.07}}, "ground_state": {"method": "r²SCAN+rVV10", "program": "dft", "energy_above_hull_meV_per_atom": 5, "magnetic_order": "none"}, "notes_on_the_results": {"notes": ["Relaxing forms new Sb–Sb bonds of 2.92 Å.", "The values leave out spin–orbit coupling, which takes the crystal's gap from 0.28 to 0.06 eV, and can move both band edges. If it inverts the bands, the real face may have states that cross the gap.", "Another cut of this face, which the learned potential puts about as low or lower, wasn't calculated to the end or failed a check.", "The remaining notes are on the crystal's structure and ground state.", "In r²SCAN+rVV10, a gap as narrow as this crystal's is often half the real one, or less."]}, "run_times": {"this_property": ["The learned potential PET-OMat, first guess at the structure, which DFT may not use (8 atoms): 7 s on 4 vCPUs (Intel Xeon).", "The learned potential PET-OMat, screening and relaxations of candidate slabs, 3 runs (at most 128 atoms): from 64 s (1 face) to 4.8 min (13 faces) on 16 vCPUs, summing to 7.2 min.", "r²SCAN+rVV10 relaxation in a fixed cell, 8 runs (cell with vacuum): from 27 s (32 atoms, 8 k-points, 4 steps) to 2.5 min (64 atoms, 8 k-points, 7 steps) on 16 vCPUs (AMD EPYC), summing to 11 min.", "r²SCAN+rVV10 single point, 17 runs: from 14 s (24 atoms, 9 k-points, cell with vacuum) to 2.1 min (48 atoms, 49 k-points, cell with vacuum) on 16 vCPUs (AMD EPYC), summing to 13 min.", "r²SCAN+rVV10 single point, 2 runs: 11 s (8 atoms, 128 k-points) and 42 s (16 atoms, 60 k-points) on 4 vCPUs (AMD EPYC).", "r²SCAN+rVV10 single point with band energies, 4 runs (cell with vacuum): from 89 s (40 atoms, 16 k-points, bands at 20 k-points) to 2.9 min (64 atoms, 10 k-points, bands at 14 k-points) on 16 vCPUs (AMD EPYC), summing to 8.8 min.", "r²SCAN+rVV10 single point with band energies (8 atoms, 75 k-points, bands at 1 k-point): 9 s on 4 vCPUs (AMD EPYC).", "HSE06 single point with band energies, 2 runs (8 atoms, 75 k-points): 27 s (bands at 1 k-point) and 82 s (bands at 3 k-points) on 16 vCPUs (AMD EPYC).", "HSE06 single point, 2 runs (cell with vacuum): 10 min (24 atoms, 9 k-points) and 28 min (32 atoms, 6 k-points) on 16 vCPUs (AMD EPYC).", "HSE06 single point, 2 runs (48 atoms, 6 k-points, cell with vacuum): 2.5 to 2.7 h each on 32 vCPUs (AMD EPYC).", "Together these used 188 vCPU-hours.", "These runs were for 5 cuts of its faces together."]}}